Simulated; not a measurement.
{"formula": "In2HfI2Br4", "space_group": "C2/m", "property": "band gap", "method": {"name": "HSE06, without phonons or spin–orbit coupling, but for the values that name the coupling", "program": "dft", "known_error": "In our tests on 31 oxides and halides of Zn, Cd, Ga, In, Ge, Sn or Sb, HSE06's gap was nearly always narrower than the measured one, by 0.55 eV on average."}, "notes": ["HSE06's band edges were sought on its k-mesh, at points where the ground state's bands lie at or near their edges, and where its own levels pointed to a narrower gap. So a place that symmetry doesn't fix is usually taken from those bands, and is only rough.", "The change that spin–orbit coupling makes to the gap is from HSE06 made self-consistent with it.", "Coordinates of k are in the reciprocal axes of the conventional cell."], "values": {"band_gap_eV": 2.93, "gap_type": "indirect", "valence_top_at": "zone-boundary point k = (0.5, 0.5, −0.5)", "conduction_bottom_at": "Γ", "least_direct_gap_eV": 3.14, "least_direct_gap_at": "near k = (0.42, 0.39, −0.34)", "band_gap_with_spin_orbit_eV": 2.82, "least_direct_gap_with_spin_orbit_eV": 3.07}, "structure": {"cell": {"a": 13.531, "b": 7.341, "c": 7.408, "beta": 123.75}, "sites": [["In", "4i", 0.2458, 0, 0.7975], ["Hf", "2a", 0, 0, 0], ["I", "4i", 0.2492, 0, 0.3244], ["Br", "8j", 0.0332, 0.2481, 0.7891]], "relaxed_in": "r²SCAN+rVV10", "starting_structure": "a calculated one from the Alexandria database"}, "ground_state": {"method": "r²SCAN+rVV10", "program": "dft", "energy_above_hull_meV_per_atom": 13, "band_gap_eV": 2.39, "band_gap_with_spin_orbit_eV": 2.27, "magnetic_order": "none"}, "run_times": {"this_property": ["HSE06 single point with band energies, 2 runs (9 atoms): 16 s (16 k-points, bands at 1 k-point) and 23 s (3×3×3 k-mesh, bands at 6 k-points) on 16 vCPUs.", "HSE06+SOC single point with band energies (9 atoms, 16 k-points, bands at 1 k-point): 1.9 min on 16 vCPUs (Intel Xeon).", "Together these used 41 vCPU-minutes."]}}